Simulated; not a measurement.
{"material": "amorphous B₀.₉Y₀.₁O₁.₅ on InSb", "family": "amorphous insulators on silicon, germanium and other cubic channels", "design": {"channel": "InSb", "host": "B", "guest": "Y", "share": 0.1, "nitrogen": 0}, "what": "one periodic stack of amorphous B₀.₉Y₀.₁O₁.₅ and InSb(001), with two interfaces", "formula": "In48Y9B81O147Sb40", "method": "A stack is periodic, with two abrupt interfaces on InSb(001), and has no native oxide, interlayer, hydrogen or fixed charge. Both of the channel's faces end in In. The insulator has just enough extra anions to take the electrons of the faces' cut bonds. The insulator was melted and quenched between the faces by the learned potential PET-MAD, with every mass set to 25 u, under restraints that keep the channel whole, its back bonds free of anions, the anions apart and the film unpolarised. Then r²SCAN relaxed it for up to about eight steps at one k-point, with the channel's inner planes held, and lined up the two sides by the potentials at their atoms. The insulator's edges are medians over 6 cells of the glass alone, which PET-MAD quenched and r²SCAN relaxed. They are from PBE0 with 1/ε∞ of exact exchange, in one snapshot of PET-MAD's zero-point and 300 K vibrations. The channel's edges are HSE06's at r²SCAN's lattice, with the valence edge raised as spin–orbit coupling raises r²SCAN's. The code is our DFT code, but for the channel's lattice and spin–orbit shift and the glass's ε∞, which are VASP's.", "check_against_measurements": {"summary": "This method failed its check, against internal photoemission from one group on 12 channels and photoemission from seven groups on silicon. Between channels, a change in the insulator's conduction edge over the channel's valence edge was 0.68 eV off (root mean square), where 0.5 was allowed and predicting no change gives 0.70. A change of insulator was 0.69 eV off for electrons, against 0.64, and 0.87 for holes, against 0.92. Without silica, both were about twice as far off as predicting no change. Against internal photoemission, the conduction edges of insulators other than silica lay 0.5 eV too low on silicon, on average, and 0.5 eV too high on germanium. Barriers for holes were 0.7 eV too high on average, and Al₂O₃'s and HfO₂'s on silicon 0.9 to 2.3 eV too high. Nine of the alloy channels weren't compared, SiGe among them. The channel's gap, which the barrier for electrons subtracts, is unchecked, as are the density, the permittivity and the bonds.", "properties": {}}, "caveats": ["The potential feels no long-range field, and it sets where the ions near the interface end up, and so the interface's dipole. Melting eight pairs again in r²SCAN moved their mean barriers by up to 0.7 eV, and the standard errors leave that out.", "A stack has a gap if r²SCAN gives it over 0.3 eV at its one k-point. The others are averaged in, and the mean is unsound if they are the majority.", "By our own rule, a cell is partly crystallised if its cations' strongest Bragg peak is over half a perfect crystal's. Glassy ones have 0.15 to 0.4 of it, and some lie between.", "The hybrid's gaps of these glasses can miss those of real films by about 2 eV either way. Silica's is 9.9 eV against a measured 8.9 (Afanas'ev and Stesmans, 2000)."], "caution": "Some of these results are doubtful; see the notes after them.", "this_stack": {"electron_barrier_ev": 5.654, "hole_barrier_ev": 3.538, "r2scan_gap_at_one_k_point_ev": 1.088}, "mean_of_all_stacks": {"electron_barrier_ev": 4.911, "hole_barrier_ev": 4.281, "percent_with_a_gap": 100.0}, "partly_crystallised": false, "strongest_bragg_peak_of_the_cations": 0.118, "mean_atom_of_the_channel_faces": {"bonds_to_insulator_anions": 2.375, "bonds_to_insulator_cations": 0.062, "bonds_along_the_face": 0.0, "share_with_under_four_bonds": 0.062}, "largest_force_left_ev_angstrom": 0.131, "quench_ps": 14.7, "structure_from_learned_potential": {"lattice_angstrom": [[13.113, 0.0, 0.0], [0.0, 13.113, 0.0], [0.0, 0.0, 36.424]], "sites_fractional": [["In", 0.0145, 0.9981, 0.4465], ["In", 0.177, 0.2319, 0.4554], ["In", 0.0063, 0.5022, 0.4477], ["In", 0.2601, 0.7448, 0.4654], ["In", 0.5042, 0.0644, 0.45], ["In", 0.7721, 0.259, 0.4419], ["In", 0.5148, 0.5217, 0.4433], ["In", 0.7204, 0.7427, 0.43], ["Sb", 0.1348, 0.3849, 0.4025], ["Sb", 0.353, 0.1474, 0.4069], ["Sb", 0.1415, 0.8613, 0.4086], ["Sb", 0.372, 0.6406, 0.4065], ["Sb", 0.6253, 0.3744, 0.4043], ["Sb", 0.8882, 0.1205, 0.4013], ["Sb", 0.6069, 0.9036, 0.4045], ["Sb", 0.8791, 0.6261, 0.4025], ["In", 0.0063, 0.2573, 0.36], ["In", 0.251, 0.998, 0.362], ["In", 0.0083, 0.7573, 0.3606], ["In", 0.2616, 0.5095, 0.3597], ["In", 0.4959, 0.2495, 0.3605], ["In", 0.7535, 0.0027, 0.3594], ["In", 0.4996, 0.7545, 0.36], ["In", 0.7497, 0.4975, 0.3595], ["Sb", 0.125, 0.125, 0.315], ["Sb", 0.375, 0.375, 0.315], ["Sb", 0.125, 0.625, 0.315], ["Sb", 0.375, 0.875, 0.315], ["Sb", 0.625, 0.125, 0.315], ["Sb", 0.875, 0.375, 0.315], ["Sb", 0.625, 0.625, 0.315], ["Sb", 0.875, 0.875, 0.315], ["In", 0.0, 0.0, 0.27], ["In", 0.25, 0.25, 0.27], ["In", 0.0, 0.5, 0.27], ["In", 0.25, 0.75, 0.27], ["In", 0.5, 0.0, 0.27], ["In", 0.75, 0.25, 0.27], ["In", 0.5, 0.5, 0.27], ["In", 0.75, 0.75, 0.27], ["Sb", 0.125, 0.375, 0.225], ["Sb", 0.375, 0.125, 0.225], ["Sb", 0.125, 0.875, 0.225], ["Sb", 0.375, 0.625, 0.225], ["Sb", 0.625, 0.375, 0.225], ["Sb", 0.875, 0.125, 0.225], ["Sb", 0.625, 0.875, 0.225], ["Sb", 0.875, 0.625, 0.225], ["In", 0.0, 0.25, 0.18], ["In", 0.25, 0.0, 0.18], ["In", 0.0, 0.75, 0.18], ["In", 0.25, 0.5, 0.18], ["In", 0.5, 0.25, 0.18], ["In", 0.75, 0.0, 0.18], ["In", 0.5, 0.75, 0.18], ["In", 0.75, 0.5, 0.18], ["Sb", 0.125, 0.125, 0.135], ["Sb", 0.375, 0.375, 0.135], ["Sb", 0.125, 0.625, 0.135], ["Sb", 0.375, 0.875, 0.135], ["Sb", 0.625, 0.125, 0.135], ["Sb", 0.875, 0.375, 0.135], ["Sb", 0.625, 0.625, 0.135], ["Sb", 0.875, 0.875, 0.135], ["In", 0.0029, 0.9974, 0.0917], ["In", 0.2443, 0.2571, 0.0911], ["In", 0.0004, 0.5006, 0.089], ["In", 0.2503, 0.7477, 0.0896], ["In", 0.5074, 0.9935, 0.0916], ["In", 0.7461, 0.2539, 0.0875], ["In", 0.5135, 0.4863, 0.0918], ["In", 0.7599, 0.7396, 0.0896], ["Sb", 0.1495, 0.4025, 0.044], ["Sb", 0.3742, 0.122, 0.0548], ["Sb", 0.1214, 0.8723, 0.0461], ["Sb", 0.3919, 0.6186, 0.0511], ["Sb", 0.632, 0.384, 0.039], ["Sb", 0.8789, 0.1183, 0.0471], ["Sb", 0.6434, 0.8755, 0.0472], ["Sb", 0.8759, 0.6169, 0.039], ["In", 0.0158, 0.2596, 0.0182], ["In", 0.2712, 0.9844, 0.0104], ["In", 0.0145, 0.7434, 0.9978], ["In", 0.3213, 0.4879, 0.9959], ["In", 0.4896, 0.2431, 0.0095], ["In", 0.7794, 0.975, 0.9987], ["In", 0.5356, 0.7295, 0.0093], ["In", 0.7498, 0.5139, 0.9837], ["B", 0.1681, 0.4479, 0.7296], ["O", 0.0663, 0.0452, 0.8688], ["B", 0.9259, 0.1108, 0.5772], ["O", 0.5215, 0.1826, 0.5959], ["B", 0.6282, 0.3645, 0.5902], ["O", 0.6293, 0.9306, 0.5626], ["B", 0.3455, 0.0523, 0.878], ["O", 0.107, 0.7605, 0.5059], ["B", 0.6358, 0.8411, 0.5892], ["O", 0.3905, 0.1767, 0.5333], ["O", 0.8102, 0.0715, 0.8949], ["O", 0.2389, 0.6855, 0.7258], ["B", 0.0189, 0.1292, 0.8825], ["B", 0.1164, 0.6895, 0.8383], ["O", 0.646, 0.4152, 0.5587], ["Y", 0.6693, 0.6263, 0.7861], ["B", 0.8674, 0.3762, 0.8376], ["O", 0.0952, 0.9328, 0.7122], ["B", 0.9509, 0.3129, 0.4738], ["O", 0.9904, 0.4055, 0.4973], ["B", 0.6904, 0.8249, 0.7583], ["B", 0.3369, 0.2193, 0.912], ["B", 0.9853, 0.2345, 0.8261], ["B", 0.702, 0.27, 0.8264], ["O", 0.3179, 0.1999, 0.7129], ["O", 0.239, 0.2168, 0.9266], ["O", 0.708, 0.9985, 0.8457], ["B", 0.0174, 0.1982, 0.947], ["B", 0.6975, 0.0884, 0.4903], ["B", 0.6758, 0.8744, 0.6579], ["O", 0.5367, 0.1711, 0.9642], ["O", 0.1131, 0.6279, 0.4638], ["O", 0.3575, 0.8701, 0.4776], ["O", 0.6952, 0.0872, 0.9768], ["B", 0.5495, 0.5559, 0.8465], ["O", 0.9917, 0.213, 0.8633], ["O", 0.2569, 0.5066, 0.7132], ["O", 0.9878, 0.6157, 0.5089], ["O", 0.9803, 0.568, 0.913], ["O", 0.7896, 0.9319, 0.5297], ["O", 0.6959, 0.4097, 0.7369], ["B", 0.0361, 0.9193, 0.6823], ["O", 0.5268, 0.3734, 0.7168], ["O", 0.8475, 0.1541, 0.5964], ["B", 0.6016, 0.1072, 0.7599], ["O", 0.1255, 0.7837, 0.8231], ["B", 0.6966, 0.0836, 0.8229], ["Y", 0.4976, 0.0557, 0.5606], ["B", 0.9142, 0.2315, 0.5289], ["O", 0.8526, 0.6392, 0.6254], ["B", 0.1072, 0.2854, 0.706], ["O", 0.9551, 0.7844, 0.61], ["B", 0.1728, 0.5153, 0.8421], ["O", 0.4275, 0.3105, 0.4835], ["B", 0.7742, 0.3275, 0.6313], ["Y", 0.459, 0.6101, 0.9239], ["O", 0.0092, 0.3123, 0.7125], ["B", 0.2006, 0.1557, 0.9535], ["O", 0.9004, 0.3624, 0.444], ["B", 0.8973, 0.6134, 0.9276], ["B", 0.9845, 0.4131, 0.7218], ["B", 0.8391, 0.9697, 0.4986], ["O", 0.3153, 0.6719, 0.5102], ["O", 0.3817, 0.8837, 0.9945], ["O", 0.7728, 0.8923, 0.8908], ["B", 0.4851, 0.2551, 0.6178], ["B", 0.2933, 0.6021, 0.7161], ["O", 0.8034, 0.5673, 0.929], ["B", 0.4551, 0.857, 0.6893], ["O", 0.7399, 0.1732, 0.8341], ["O", 0.9194, 0.0984, 0.6524], ["O", 0.657, 0.1473, 0.9169], ["O", 0.5286, 0.5709, 0.7527], ["B", 0.2644, 0.425, 0.7923], ["B", 0.1622, 0.0483, 0.8532], ["O", 0.3962, 0.6172, 0.7076], ["O", 0.8224, 0.2508, 0.6499], ["O", 0.4828, 0.8987, 0.7189], ["O", 0.6615, 0.8934, 0.6224], ["O", 0.5984, 0.4995, 0.8205], ["B", 0.2127, 0.6878, 0.604], ["O", 0.101, 0.7474, 0.7607], ["B", 0.0944, 0.0971, 0.7933], ["O", 0.396, 0.7059, 0.5679], ["Y", 0.4375, 0.6536, 0.636], ["O", 0.5557, 0.5286, 0.8821], ["O", 0.0616, 0.4823, 0.7252], ["O", 0.3623, 0.4019, 0.7843], ["O", 0.9468, 0.2659, 0.9618], ["O", 0.4382, 0.8671, 0.5393], ["O", 0.258, 0.24, 0.5064], ["O", 0.3635, 0.3273, 0.9833], ["O", 0.1713, 0.6092, 0.8247], ["B", 0.837, 0.7811, 0.9578], ["O", 0.3881, 0.0017, 0.6014], ["O", 0.6331, 0.6343, 0.4599], ["O", 0.813, 0.239, 0.9194], ["B", 0.4575, 0.7896, 0.5639], ["B", 0.9878, 0.0402, 0.6328], ["Y", 0.5236, 0.3888, 0.7783], ["B", 0.6982, 0.6866, 0.5557], ["B", 0.0522, 0.7902, 0.595], ["O", 0.2344, 0.4403, 0.8296], ["O", 0.2781, 0.6561, 0.6289], ["O", 0.4191, 0.9809, 0.8709], ["O", 0.3952, 0.3041, 0.9182], ["O", 0.902, 0.6778, 0.6878], ["O", 0.9215, 0.6629, 0.5658], ["Y", 0.7402, 0.511, 0.8701], ["O", 0.8662, 0.2589, 0.4967], ["O", 0.6637, 0.0651, 0.5256], ["O", 0.244, 0.0306, 0.8749], ["O", 0.964, 0.8444, 0.6831], ["B", 0.4186, 0.9053, 0.5037], ["B", 0.2222, 0.6746, 0.964], ["O", 0.1042, 0.1936, 0.9687], ["O", 0.6125, 0.7159, 0.9112], ["O", 0.4414, 0.7408, 0.9636], ["O", 0.6151, 0.2883, 0.8103], ["O", 0.7872, 0.0456, 0.4789], ["O", 0.7646, 0.5723, 0.676], ["O", 0.7911, 0.5325, 0.7692], ["O", 0.0307, 0.1762, 0.7998], ["O", 0.0677, 0.8446, 0.5634], ["B", 0.2937, 0.1511, 0.5225], ["O", 0.4871, 0.8217, 0.8528], ["O", 0.9626, 0.4896, 0.5552], ["O", 0.054, 0.6759, 0.8684], ["O", 0.2603, 0.7749, 0.9654], ["B", 0.1381, 0.7125, 0.7279], ["Y", 0.6713, 0.8021, 0.8565], ["O", 0.7312, 0.6531, 0.8446], ["O", 0.3654, 0.9836, 0.7803], ["B", 0.4548, 0.7175, 0.8552], ["O", 0.2228, 0.8712, 0.7769], ["B", 0.099, 0.8451, 0.5286], ["O", 0.9265, 0.9315, 0.4868], ["O", 0.2204, 0.6699, 0.5661], ["O", 0.185, 0.3542, 0.707], ["O", 0.387, 0.6856, 0.879], ["B", 0.1353, 0.0074, 0.7334], ["O", 0.3847, 0.0265, 0.6696], ["B", 0.2282, 0.152, 0.7112], ["B", 0.3704, 0.2796, 0.5154], ["O", 0.0797, 0.0428, 0.7622], ["O", 0.7353, 0.7671, 0.9566], ["O", 0.9964, 0.0522, 0.595], ["O", 0.8791, 0.8584, 0.9781], ["O", 0.1444, 0.0728, 0.4728], ["B", 0.9578, 0.5889, 0.544], ["B", 0.6276, 0.1337, 0.9533], ["O", 0.0498, 0.9751, 0.6508], ["B", 0.4914, 0.4628, 0.6216], ["O", 0.4222, 0.2571, 0.6458], ["O", 0.7093, 0.765, 0.5788], ["O", 0.3778, 0.144, 0.8912], ["B", 0.8456, 0.2955, 0.9481], ["B", 0.6814, 0.9785, 0.7168], ["B", 0.9699, 0.4037, 0.5341], ["O", 0.952, 0.3105, 0.5503], ["Y", 0.4106, 0.0576, 0.7308], ["B", 0.4004, 0.362, 0.949], ["O", 0.5604, 0.6527, 0.694], ["O", 0.1252, 0.6559, 0.9745], ["O", 0.1725, 0.07, 0.8169], ["B", 0.0486, 0.5811, 0.8844], ["O", 0.8002, 0.4264, 0.6395], ["O", 0.4191, 0.4674, 0.6478], ["O", 0.6676, 0.7391, 0.7356], ["O", 0.6373, 0.0692, 0.726], ["O", 0.5163, 0.1616, 0.7586], ["O", 0.2877, 0.5963, 0.955], ["B", 0.7655, 0.9872, 0.8783], ["B", 0.069, 0.6681, 0.4938], ["Y", 0.3671, 0.3554, 0.6895], ["O", 0.9293, 0.3156, 0.8159], ["B", 0.7946, 0.4602, 0.7437], ["O", 0.6228, 0.6291, 0.9692], ["B", 0.3862, 0.0154, 0.6357], ["O", 0.0264, 0.2398, 0.4688], ["O", 0.2283, 0.0512, 0.7245], ["O", 0.4674, 0.4931, 0.4951], ["O", 0.6857, 0.8012, 0.7942], ["O", 0.7056, 0.5869, 0.5675], ["O", 0.1255, 0.7418, 0.6141], ["B", 0.982, 0.7438, 0.6897], ["B", 0.3601, 0.8021, 0.9732], ["B", 0.4946, 0.6095, 0.7212], ["O", 0.3279, 0.8705, 0.8294], ["B", 0.8423, 0.6328, 0.6626], ["O", 0.8008, 0.3717, 0.9656], ["O", 0.5345, 0.5444, 0.607], ["B", 0.624, 0.4044, 0.7089], ["O", 0.4718, 0.9974, 0.5001], ["O", 0.5304, 0.3624, 0.6075], ["B", 0.8599, 0.1664, 0.6337], ["O", 0.6727, 0.5219, 0.5083], ["B", 0.6741, 0.5081, 0.546], ["O", 0.2498, 0.0595, 0.5264], ["O", 0.5331, 0.794, 0.5895], ["O", 0.9289, 0.1328, 0.5403], ["B", 0.7593, 0.1523, 0.9096], ["O", 0.8801, 0.4283, 0.7256], ["O", 0.2437, 0.0726, 0.9659], ["B", 0.9065, 0.6958, 0.6014], ["O", 0.131, 0.9319, 0.5119], ["O", 0.5165, 0.6534, 0.8343], ["B", 0.1736, 0.0226, 0.5036], ["O", 0.9093, 0.7092, 0.9457], ["O", 0.7626, 0.35, 0.8409], ["B", 0.4308, 0.4032, 0.5042], ["B", 0.3088, 0.6808, 0.5463], ["O", 0.7167, 0.9154, 0.7441], ["B", 0.6598, 0.702, 0.9428], ["O", 0.6478, 0.0698, 0.7911], ["O", 0.69, 0.9567, 0.6805], ["O", 0.0054, 0.1325, 0.9199], ["B", 0.307, 0.9127, 0.7948], ["O", 0.1335, 0.1851, 0.7003], ["O", 0.1861, 0.4323, 0.768], ["O", 0.6494, 0.433, 0.6738], ["O", 0.4338, 0.8103, 0.6603], ["O", 0.8916, 0.4615, 0.8548], ["O", 0.6415, 0.1475, 0.4675], ["O", 0.701, 0.3063, 0.6062], ["O", 0.3797, 0.371, 0.5359], ["B", 0.1529, 0.7997, 0.7871], ["B", 0.4089, 0.8943, 0.8505], ["O", 0.1136, 0.5046, 0.8738], ["O", 0.436, 0.4589, 0.9504], ["B", 0.7386, 0.4793, 0.6628], ["B", 0.6359, 0.723, 0.6998], ["B", 0.6988, 0.9714, 0.5401], ["B", 0.6615, 0.6196, 0.4957], ["O", 0.6775, 0.7023, 0.5182], ["O", 0.6717, 0.7753, 0.6707], ["O", 0.0766, 0.7077, 0.6981]]}, "structure_after_r2scan": {"lattice_angstrom": [[13.113, 0.0, 0.0], [0.0, 13.113, 0.0], [0.0, 0.0, 36.424]], "sites_fractional": [["In", 0.0002, 0.9973, 0.4448], ["In", 0.1608, 0.2283, 0.4553], ["In", 0.9908, 0.5038, 0.4512], ["In", 0.2493, 0.7532, 0.4625], ["In", 0.4947, 0.0576, 0.4477], ["In", 0.7609, 0.2576, 0.4401], ["In", 0.5055, 0.516, 0.4455], ["In", 0.711, 0.7382, 0.4366], ["Sb", 0.1273, 0.3904, 0.4055], ["Sb", 0.3437, 0.1479, 0.4064], ["Sb", 0.1309, 0.8632, 0.4075], ["Sb", 0.3682, 0.6393, 0.4077], ["Sb", 0.6163, 0.3757, 0.4039], ["Sb", 0.8824, 0.1241, 0.3998], ["Sb", 0.6055, 0.8991, 0.4057], ["Sb", 0.8685, 0.6271, 0.4043], ["In", 0.0076, 0.2596, 0.3602], ["In", 0.249, 0.9962, 0.3619], ["In", 0.0017, 0.7518, 0.3607], ["In", 0.2587, 0.5071, 0.3605], ["In", 0.4906, 0.2453, 0.3604], ["In", 0.7508, 0.9995, 0.3594], ["In", 0.4967, 0.7517, 0.3606], ["In", 0.7464, 0.4966, 0.3597], ["Sb", 0.125, 0.125, 0.315], ["Sb", 0.375, 0.375, 0.315], ["Sb", 0.125, 0.625, 0.315], ["Sb", 0.375, 0.875, 0.315], ["Sb", 0.625, 0.125, 0.315], ["Sb", 0.875, 0.375, 0.315], ["Sb", 0.625, 0.625, 0.315], ["Sb", 0.875, 0.875, 0.315], ["In", 0.0, 0.0, 0.27], ["In", 0.25, 0.25, 0.27], ["In", 0.0, 0.5, 0.27], ["In", 0.25, 0.75, 0.27], ["In", 0.5, 0.0, 0.27], ["In", 0.75, 0.25, 0.27], ["In", 0.5, 0.5, 0.27], ["In", 0.75, 0.75, 0.27], ["Sb", 0.125, 0.375, 0.225], ["Sb", 0.375, 0.125, 0.225], ["Sb", 0.125, 0.875, 0.225], ["Sb", 0.375, 0.625, 0.225], ["Sb", 0.625, 0.375, 0.225], ["Sb", 0.875, 0.125, 0.225], ["Sb", 0.625, 0.875, 0.225], ["Sb", 0.875, 0.625, 0.225], ["In", 0.0, 0.25, 0.18], ["In", 0.25, 0.0, 0.18], ["In", 0.0, 0.75, 0.18], ["In", 0.25, 0.5, 0.18], ["In", 0.5, 0.25, 0.18], ["In", 0.75, 0.0, 0.18], ["In", 0.5, 0.75, 0.18], ["In", 0.75, 0.5, 0.18], ["Sb", 0.125, 0.125, 0.135], ["Sb", 0.375, 0.375, 0.135], ["Sb", 0.125, 0.625, 0.135], ["Sb", 0.375, 0.875, 0.135], ["Sb", 0.625, 0.125, 0.135], ["Sb", 0.875, 0.375, 0.135], ["Sb", 0.625, 0.625, 0.135], ["Sb", 0.875, 0.875, 0.135], ["In", 0.0021, 0.9979, 0.0911], ["In", 0.2462, 0.2547, 0.0904], ["In", 0.0004, 0.5007, 0.0886], ["In", 0.2484, 0.7499, 0.089], ["In", 0.5046, 0.9952, 0.0911], ["In", 0.7466, 0.2531, 0.0879], ["In", 0.5106, 0.4896, 0.0912], ["In", 0.7587, 0.7406, 0.0895], ["Sb", 0.147, 0.3975, 0.0422], ["Sb", 0.3719, 0.1192, 0.051], ["Sb", 0.1204, 0.8745, 0.0437], ["Sb", 0.3858, 0.6171, 0.049], ["Sb", 0.6267, 0.3782, 0.0393], ["Sb", 0.876, 0.1177, 0.0456], ["Sb", 0.6359, 0.8716, 0.0472], ["Sb", 0.8739, 0.615, 0.0391], ["In", 0.0129, 0.2558, 0.0147], ["In", 0.2667, 0.9856, 0.0048], ["In", 0.0115, 0.7396, 0.9974], ["In", 0.3127, 0.4829, 0.9943], ["In", 0.486, 0.2422, 0.0055], ["In", 0.7646, 0.9801, 0.9995], ["In", 0.5326, 0.7245, 0.0074], ["In", 0.7439, 0.5041, 0.9866], ["B", 0.135, 0.4581, 0.7283], ["O", 0.059, 0.0742, 0.8585], ["B", 0.8858, 0.1156, 0.5796], ["O", 0.4912, 0.1899, 0.5972], ["B", 0.6009, 0.3659, 0.5983], ["O", 0.6094, 0.932, 0.5585], ["B", 0.3303, 0.0685, 0.8651], ["O", 0.0464, 0.7598, 0.5143], ["B", 0.6082, 0.8502, 0.588], ["O", 0.3686, 0.1742, 0.5346], ["O", 0.8064, 0.0628, 0.8878], ["O", 0.2162, 0.6926, 0.732], ["B", 0.0041, 0.1511, 0.8738], ["B", 0.0974, 0.6973, 0.8405], ["O", 0.6358, 0.4175, 0.569], ["Y", 0.6342, 0.6195, 0.7807], ["B", 0.8235, 0.3901, 0.8395], ["O", 0.0631, 0.9361, 0.7107], ["B", 0.9369, 0.3086, 0.4736], ["O", 0.9762, 0.3956, 0.4988], ["B", 0.6534, 0.8232, 0.7547], ["B", 0.3226, 0.225, 0.9061], ["B", 0.9371, 0.2517, 0.8199], ["B", 0.66, 0.2805, 0.8359], ["O", 0.2914, 0.2057, 0.7122], ["O", 0.2259, 0.2182, 0.9215], ["O", 0.6933, 0.006, 0.8396], ["B", 0.0074, 0.2045, 0.9418], ["B", 0.6867, 0.086, 0.4867], ["B", 0.63, 0.8905, 0.6558], ["O", 0.5366, 0.1927, 0.9565], ["O", 0.0927, 0.6453, 0.4651], ["O", 0.357, 0.8737, 0.4727], ["O", 0.662, 0.0909, 0.9858], ["B", 0.5152, 0.5529, 0.8403], ["O", 0.9613, 0.2307, 0.8561], ["O", 0.2207, 0.5194, 0.7103], ["O", 0.9612, 0.6025, 0.5048], ["O", 0.9692, 0.5693, 0.9155], ["O", 0.7701, 0.9246, 0.5255], ["O", 0.6685, 0.403, 0.7358], ["B", 0.0114, 0.9146, 0.6796], ["O", 0.4956, 0.3781, 0.7181], ["O", 0.8154, 0.1648, 0.6006], ["B", 0.5618, 0.1208, 0.7633], ["O", 0.1054, 0.7934, 0.8268], ["B", 0.6759, 0.0992, 0.8228], ["Y", 0.4828, 0.0617, 0.5615], ["B", 0.8788, 0.2291, 0.529], ["O", 0.8384, 0.654, 0.6219], ["B", 0.0831, 0.2923, 0.7019], ["O", 0.923, 0.804, 0.5974], ["B", 0.1543, 0.5231, 0.8416], ["O", 0.4046, 0.3063, 0.4845], ["B", 0.7429, 0.3294, 0.6403], ["Y", 0.4476, 0.6054, 0.9215], ["O", 0.9833, 0.3153, 0.706], ["B", 0.1895, 0.1565, 0.9485], ["O", 0.8893, 0.363, 0.4439], ["B", 0.8886, 0.6178, 0.9305], ["B", 0.954, 0.4127, 0.7181], ["B", 0.8249, 0.9655, 0.4962], ["O", 0.2825, 0.6931, 0.5119], ["O", 0.3802, 0.8879, 0.9893], ["O", 0.757, 0.8861, 0.8809], ["B", 0.4514, 0.2613, 0.6192], ["B", 0.2618, 0.6123, 0.7151], ["O", 0.7937, 0.5749, 0.9327], ["B", 0.4024, 0.8603, 0.6873], ["O", 0.7101, 0.1867, 0.839], ["O", 0.8917, 0.0981, 0.6544], ["O", 0.659, 0.1042, 0.9206], ["O", 0.4946, 0.5928, 0.7459], ["B", 0.2324, 0.4306, 0.7892], ["B", 0.1449, 0.0867, 0.8372], ["O", 0.3606, 0.6283, 0.7013], ["O", 0.7983, 0.2534, 0.6564], ["O", 0.4268, 0.8951, 0.7184], ["O", 0.6212, 0.9127, 0.6202], ["O", 0.5419, 0.4987, 0.8105], ["B", 0.1718, 0.6909, 0.6044], ["O", 0.0763, 0.7621, 0.7641], ["B", 0.0477, 0.1294, 0.7827], ["O", 0.3544, 0.7285, 0.571], ["Y", 0.3937, 0.6587, 0.6343], ["O", 0.5266, 0.5226, 0.8755], ["O", 0.0277, 0.4847, 0.7225], ["O", 0.3232, 0.3924, 0.7779], ["O", 0.9351, 0.2666, 0.9585], ["O", 0.4113, 0.8771, 0.5379], ["O", 0.2366, 0.2331, 0.5068], ["O", 0.356, 0.3231, 0.9802], ["O", 0.1535, 0.6191, 0.8259], ["B", 0.8255, 0.7862, 0.9584], ["O", 0.3726, 0.0039, 0.6007], ["O", 0.6228, 0.626, 0.4648], ["O", 0.7974, 0.2209, 0.9204], ["B", 0.4263, 0.8026, 0.5639], ["B", 0.9561, 0.0407, 0.6329], ["Y", 0.4822, 0.3565, 0.781], ["B", 0.6726, 0.692, 0.5608], ["B", 0.0265, 0.8085, 0.5914], ["O", 0.2125, 0.4478, 0.8272], ["O", 0.2337, 0.6555, 0.6298], ["O", 0.4008, 0.9908, 0.8637], ["O", 0.381, 0.3085, 0.9142], ["O", 0.8885, 0.6654, 0.6851], ["O", 0.893, 0.6638, 0.5604], ["Y", 0.709, 0.5276, 0.8768], ["O", 0.846, 0.2547, 0.4943], ["O", 0.6522, 0.065, 0.522], ["O", 0.2356, 0.0564, 0.8511], ["O", 0.9493, 0.8315, 0.6779], ["B", 0.4057, 0.9123, 0.5017], ["B", 0.2204, 0.6738, 0.9633], ["O", 0.0931, 0.1932, 0.9641], ["O", 0.6182, 0.6843, 0.9092], ["O", 0.4412, 0.7407, 0.9607], ["O", 0.5654, 0.289, 0.8251], ["O", 0.7736, 0.0384, 0.4749], ["O", 0.7322, 0.5942, 0.6696], ["O", 0.763, 0.5338, 0.7647], ["O", 0.9703, 0.1941, 0.7909], ["O", 0.0677, 0.8713, 0.5646], ["B", 0.2742, 0.1445, 0.5227], ["O", 0.4691, 0.8254, 0.8542], ["O", 0.9259, 0.4866, 0.5534], ["O", 0.0347, 0.6798, 0.8702], ["O", 0.259, 0.7734, 0.964], ["B", 0.1151, 0.7195, 0.7331], ["Y", 0.6498, 0.7928, 0.8514], ["O", 0.7009, 0.644, 0.8386], ["O", 0.3352, 0.0013, 0.7806], ["B", 0.4346, 0.7211, 0.8548], ["O", 0.1871, 0.8956, 0.7808], ["B", 0.0785, 0.8498, 0.5287], ["O", 0.9159, 0.9313, 0.4862], ["O", 0.1847, 0.6733, 0.5665], ["O", 0.1591, 0.3608, 0.7084], ["O", 0.3702, 0.6883, 0.8798], ["B", 0.0994, 0.0194, 0.7287], ["O", 0.3639, 0.0384, 0.6684], ["B", 0.2021, 0.1584, 0.7074], ["B", 0.3469, 0.2759, 0.5164], ["O", 0.0366, 0.0672, 0.753], ["O", 0.7249, 0.768, 0.954], ["O", 0.958, 0.0548, 0.5951], ["O", 0.863, 0.8671, 0.9772], ["O", 0.1325, 0.0664, 0.4705], ["B", 0.9267, 0.5847, 0.5407], ["B", 0.6179, 0.1299, 0.9546], ["O", 0.0198, 0.9726, 0.6483], ["B", 0.4501, 0.4693, 0.6187], ["O", 0.3858, 0.2647, 0.6462], ["O", 0.6851, 0.774, 0.5822], ["O", 0.3606, 0.1561, 0.8822], ["B", 0.831, 0.2885, 0.9456], ["B", 0.6188, 0.9815, 0.7171], ["B", 0.9412, 0.3985, 0.5342], ["O", 0.916, 0.3074, 0.5505], ["Y", 0.3811, 0.0658, 0.7303], ["B", 0.3917, 0.3601, 0.9461], ["O", 0.5232, 0.6729, 0.687], ["O", 0.1233, 0.6548, 0.9737], ["O", 0.1374, 0.1241, 0.8026], ["B", 0.0338, 0.5846, 0.886], ["O", 0.7672, 0.4295, 0.6467], ["O", 0.385, 0.4751, 0.6472], ["O", 0.6408, 0.7399, 0.7304], ["O", 0.5656, 0.0659, 0.7295], ["O", 0.4811, 0.1835, 0.7642], ["O", 0.2844, 0.5944, 0.9541], ["B", 0.7537, 0.9832, 0.8706], ["B", 0.0381, 0.674, 0.4945], ["Y", 0.337, 0.3665, 0.691], ["O", 0.8742, 0.331, 0.8137], ["B", 0.7662, 0.4558, 0.7417], ["O", 0.623, 0.6238, 0.9713], ["B", 0.3679, 0.0221, 0.6347], ["O", 0.0096, 0.2333, 0.4675], ["O", 0.1956, 0.0574, 0.7202], ["O", 0.44, 0.4903, 0.4947], ["O", 0.653, 0.796, 0.7901], ["O", 0.674, 0.5948, 0.575], ["O", 0.0849, 0.7474, 0.6129], ["B", 0.9659, 0.7338, 0.6893], ["B", 0.3595, 0.8022, 0.9702], ["B", 0.4601, 0.6282, 0.715], ["O", 0.3192, 0.8675, 0.8238], ["B", 0.8218, 0.6411, 0.6585], ["O", 0.7829, 0.3684, 0.9593], ["O", 0.4799, 0.5497, 0.5997], ["B", 0.591, 0.4136, 0.7103], ["O", 0.4598, 0.0042, 0.4993], ["O", 0.4974, 0.3688, 0.6091], ["B", 0.8327, 0.1711, 0.638], ["O", 0.6438, 0.5204, 0.5167], ["B", 0.6478, 0.5118, 0.5547], ["O", 0.2342, 0.0502, 0.5246], ["O", 0.5073, 0.8002, 0.5868], ["O", 0.8806, 0.1317, 0.5421], ["B", 0.754, 0.1309, 0.9089], ["O", 0.8499, 0.4209, 0.7231], ["O", 0.233, 0.0725, 0.9602], ["B", 0.8831, 0.7078, 0.595], ["O", 0.1271, 0.9151, 0.5046], ["O", 0.4925, 0.659, 0.8323], ["B", 0.1633, 0.0118, 0.5003], ["O", 0.9021, 0.7149, 0.9476], ["O", 0.7191, 0.3655, 0.8468], ["B", 0.4047, 0.3999, 0.5046], ["B", 0.2721, 0.697, 0.5481], ["O", 0.6642, 0.9197, 0.7422], ["B", 0.6618, 0.688, 0.9426], ["O", 0.6317, 0.097, 0.7891], ["O", 0.6218, 0.9707, 0.6801], ["O", 1.0, 0.1501, 0.9115], ["B", 0.2812, 0.9258, 0.7947], ["O", 0.1126, 0.1948, 0.6927], ["O", 0.152, 0.4521, 0.767], ["O", 0.6113, 0.4619, 0.6773], ["O", 0.3856, 0.8213, 0.6564], ["O", 0.8555, 0.4723, 0.8568], ["O", 0.6328, 0.1463, 0.4636], ["O", 0.6619, 0.305, 0.6186], ["O", 0.3527, 0.3688, 0.5362], ["B", 0.1261, 0.8156, 0.7908], ["B", 0.3936, 0.8985, 0.8468], ["O", 0.0975, 0.5089, 0.8738], ["O", 0.4307, 0.456, 0.9488], ["B", 0.704, 0.496, 0.6644], ["B", 0.6055, 0.7338, 0.6946], ["B", 0.6815, 0.9691, 0.5362], ["B", 0.6411, 0.6161, 0.5018], ["O", 0.6575, 0.7018, 0.5225], ["O", 0.6438, 0.792, 0.6673], ["O", 0.056, 0.7027, 0.7034]]}, "definitions": "The barrier for holes is the channel's valence edge less the insulator's, and that for electrons is the insulator's conduction edge less the channel's. By our own rule, the glass's valence edge passes over one filled level for every 20 anions, which in oxides usually puts it 0.2 to 0.7 eV under the highest, and with nitrogen can put it further. Its conduction edge passes over up to as many empty levels that are spread over fewer than ten atoms.", "notes_on_the_results": {"caveats": ["The channel has next to no gap in this calculation, and any that the real one has would lower the barrier for electrons."]}, "run_times": ["r²SCAN and HSE06 on the channel's crystal in our DFT code (8 atoms): 59 s on 16 vCPUs (AMD EPYC).", "melt, quench and vibrations of the glass with PET-MAD, 6 runs (125 atoms): 1,963 to 2,619 s each on 4 vCPUs (AMD EPYC).", "r²SCAN relaxation of the glass in our DFT code, 6 runs (125 atoms): 328 to 1,206 s each on 16 vCPUs (Intel Xeon).", "levels of the glass in our DFT code, once with HSE06 and twice with dielectric-dependent PBE0, 6 runs (125 atoms): 418 to 707 s each on 16 vCPUs (Intel Xeon).", "melt and quench of the insulator on the channel with PET-MAD, 10 runs (325 atoms): 1,484 to 2,326 s each on 16 vCPUs (AMD EPYC, Intel Xeon).", "r²SCAN relaxation of the stack in our DFT code, 10 runs (325 atoms): 506 to 1,696 s each on 16 vCPUs (AMD EPYC, Intel Xeon)."]}